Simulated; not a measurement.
{"material": "amorphous SiO₂/largely crystalline HfO₂ with an oxide layer of 75% Sc and 25% Mo", "family": "dipole layers between amorphous silica and largely crystalline hafnia", "design": {"dopant": "Sc", "codopant": "Mo", "share": 25}, "added_cations_1e14_per_cm2": {"Mo": 1.81, "Sc": 5.44}, "method": "Learned potentials made this structure. NEP89 quenched the two films, and PET-MAD relaxed them, and then, with every mass set to 25 u, melted the middle of the stack at 5000 K, held it at 3200 K for 4.5 ps, cooled it to 1400 K in 9 ps and then to 100 K, and relaxed it. r²SCAN at 500 eV (PAW, Γ point, dipole correction) then relaxed it for up to 12 steps, towards 0.12 eV/Å. Atoms tagged 0 stayed where the potentials put them, and those tagged 2 moved as one body. The undoped stacks' and crystalline oxides' values were calculated beforehand in the DFT code, with the same PAW files. A threshold shift is the vacuum step of a blank, which is the same stack with a layer of HfO₂, less this stack's.", "check_against_measurements": "This method missed its check: for six elements, differences between mean shifts were 0.32 V off, where 0.25 was allowed and predicting no change gives 0.44. That supports a large change's direction, and not its size. The other quantities are unchecked. No measured shift was compared for Mo. Measured with Sc alone, in other stacks: −0.05 V for a whole film of its oxide, with fixed charge taken out (Adachi et al., ECS Transactions 11(4), 157, 2007).", "limits": "There is no silicon channel, gate metal or fixed charge, and the layer was put at the interface by hand. The potentials have no explicit long-range electrostatics. PET-MAD's energies favour large dipoles more than r²SCAN's do, so it probably exaggerates differences between layers. The slab's free faces can set its gap. The melt's height is fixed by an assumed volume for each oxide, which the added thickness mostly repeats.", "note": "This is one small glass. Its step scatters from glass to glass by 0.6 to 1.2 V, depending on the layer, so only the mean of many is a prediction. A state's shares are as the DFT code divides it among the atoms, and another division would give other shares.", "zero_of_the_shifts": "The blank only adds HfO₂ to HfO₂, which should shift nothing, yet its vacuum step lies 0.26 ± 0.05 V from that of the stack with no layer, for an unknown cause. So the zero of these shifts is unsure by about that much, and those from the blank were mostly more negative than the measured ones. This layer's mean shift is negative from the blank and positive from the stack with no layer, so the calculation doesn't show which way it moves a threshold.", "threshold_shift_of_all_cells_V": {"mean": -0.052, "standard_error": 0.078, "cells": 125, "mean_from_the_stack_with_no_layer": 0.204}, "r2SCAN": {"vacuum_step_hafnia_less_silica_eV": -1.077, "slab_gap_eV": 2.342, "highest_filled_state_shares": {"O": 0.95, "Si": 0.0, "Hf": 0.05, "Mo": 0.0, "Sc": 0.0}, "lowest_empty_state_shares": {"O": 0.36, "Si": 0.01, "Hf": 0.03, "Mo": 0.59, "Sc": 0.02}, "threshold_shift_V": -0.563, "largest_force_left_eV_per_angstrom": 0.1, "dopants": {"Mo": {"effective_coordination_number": 4.25, "oxygen_bond_angstrom": 1.814, "share_of_its_oxygens_on_Si": 0.11, "share_of_its_oxygens_on_Hf": 0.44}, "Sc": {"effective_coordination_number": 4.62, "oxygen_bond_angstrom": 2.061, "share_of_its_oxygens_on_Si": 0.25, "share_of_its_oxygens_on_Hf": 0.64}}, "Si_O_Si_bridges": 43, "oxygens_on_one_Si": 10, "O_O_bonds": 0}, "HSE06_on_that_structure": {"vacuum_step_hafnia_less_silica_eV": -1.174, "slab_gap_eV": 3.429}, "structure_from_the_learned_potentials": {"cell_angstrom": [10.5, 10.5, 29.0], "elements": "O O Si O Si O Si O O O O Si O Si O O Si O O O O O O Si O O O O Si O O O Si Si Si O O Si O O Si O Si O O Si Si O O Si O Si Si O Si Si O O O O O O O O O O O Si O O Si Si O O Hf Hf O O O Hf Hf O O O O Hf Hf O Hf O Hf Hf O O O O O O O Hf Hf O O O O O O O O O Hf Hf O O O Hf Hf O O Hf O Hf O O O O Hf O Hf Hf O Hf Hf O O O O O Hf O Hf O O O O O O O O O O O O Mo O O Sc Sc Sc O O O Sc Sc Mo Sc O", "tags": "00001100111011010101000000110000100001011011001110101111010001100100101011122122111212212221211121221111211112211212122221222111222112221212122111111111111111111111111", "positions_angstrom": [[2.664, 7.051, 7.407], [5.564, 3.476, 7.879], [6.219, 0.589, 6.909], [2.446, 10.055, 8.819], [6.29, 2.424, 13.757], [6.246, 0.916, 13.03], [6.163, 3.412, 6.378], [1.375, 8.033, 5.375], [9.254, 9.866, 12.26], [6.757, 6.924, 10.072], [10.366, 7.488, 12.056], [8.824, 4.387, 7.196], [5.091, 6.316, 12.025], [5.397, 0.129, 11.756], [7.292, 1.156, 8.021], [0.901, 5.432, 10.892], [5.41, 6.345, 5.885], [4.162, 7.18, 9.74], [6.736, 7.254, 5.576], [0.19, 10.161, 10.05], [0.376, 8.959, 7.626], [8.032, 5.595, 7.876], [9.531, 3.603, 8.437], [0.558, 3.048, 8.459], [3.46, 4.846, 8.457], [6.916, 9.828, 6.174], [4.852, 3.122, 13.285], [5.472, 8.975, 11.469], [0.179, 8.973, 6.028], [4.008, 6.889, 5.191], [3.392, 2.081, 8.479], [5.607, 4.732, 5.561], [0.939, 3.885, 11.379], [7.649, 8.38, 6.366], [3.836, 6.4, 8.334], [9.908, 4.815, 6.056], [5.872, 1.86, 5.912], [9.265, 10.395, 10.738], [5.21, 6.528, 7.483], [1.255, 7.816, 9.822], [9.122, 3.553, 13.582], [7.77, 8.082, 7.977], [5.392, 7.415, 10.853], [9.35, 6.755, 9.748], [9.162, 8.438, 5.729], [3.307, 0.58, 7.856], [7.935, 6.827, 8.958], [8.028, 9.729, 9.881], [9.34, 4.983, 14.403], [0.934, 4.253, 5.95], [2.32, 3.612, 12.228], [4.21, 3.451, 8.743], [7.392, 0.735, 9.599], [7.953, 7.658, 13.182], [1.077, 9.239, 9.053], [9.386, 8.396, 12.976], [0.987, 2.714, 5.329], [4.606, 3.571, 10.307], [1.383, 4.032, 7.48], [1.86, 5.415, 5.317], [4.829, 0.07, 7.605], [1.012, 2.993, 10.012], [5.983, 0.829, 10.388], [2.594, 0.757, 6.402], [7.766, 3.491, 6.397], [7.534, 3.404, 13.154], [0.278, 0.039, 5.521], [2.464, 6.873, 5.787], [3.864, 0.559, 12.024], [0.528, 1.597, 7.71], [0.2, 6.87, 10.616], [1.073, 1.298, 6.18], [6.435, 2.654, 15.373], [1.961, 8.774, 19.516], [8.733, 5.012, 19.454], [2.49, 8.694, 23.389], [1.02, 8.697, 21.995], [5.017, 2.096, 17.943], [8.99, 8.705, 21.788], [2.492, 1.692, 23.388], [8.904, 8.672, 19.642], [9.621, 0.152, 15.905], [7.65, 1.429, 17.781], [1.344, 10.445, 23.809], [10.298, 1.579, 18.156], [2.491, 5.19, 23.386], [10.408, 3.443, 22.273], [5.01, 5.328, 17.762], [7.745, 5.196, 23.373], [3.789, 6.943, 23.758], [5.154, 6.944, 22.283], [4.071, 1.671, 19.608], [3.788, 10.443, 23.764], [2.054, 5.035, 19.157], [10.389, 8.919, 18.178], [4.994, 10.411, 20.102], [8.991, 1.694, 21.791], [2.143, 1.847, 19.27], [1.023, 5.193, 21.99], [5.152, 10.444, 22.285], [3.995, 5.268, 19.505], [7.927, 8.821, 17.629], [0.544, 7.157, 16.644], [2.254, 5.449, 15.656], [3.737, 8.698, 21.802], [7.815, 6.874, 19.365], [10.28, 6.974, 20.113], [10.128, 3.443, 20.098], [3.152, 7.086, 18.188], [6.266, 8.696, 21.989], [5.155, 3.443, 22.282], [0.327, 5.252, 15.937], [4.73, 3.496, 20.157], [6.268, 1.692, 21.996], [3.43, 10.33, 18.157], [10.41, 6.945, 22.271], [3.985, 8.624, 19.536], [9.041, 6.948, 23.741], [6.598, 10.442, 23.807], [7.743, 8.696, 23.374], [8.994, 5.196, 21.788], [6.786, 6.858, 17.473], [1.344, 3.444, 23.809], [9.04, 10.447, 23.751], [3.74, 1.691, 21.802], [10.276, 10.479, 20.179], [1.219, 0.053, 18.665], [1.614, 0.426, 16.619], [7.746, 1.693, 23.378], [10.406, 10.447, 22.276], [3.788, 3.44, 23.758], [9.559, 8.575, 16.295], [8.801, 1.608, 19.573], [6.268, 5.196, 21.988], [6.599, 3.448, 23.804], [1.347, 6.942, 23.804], [4.832, 6.918, 20.238], [9.039, 3.446, 23.744], [1.148, 6.999, 18.611], [3.74, 5.19, 21.802], [6.636, 3.065, 17.362], [1.022, 1.696, 21.993], [6.6, 6.946, 23.802], [7.738, 10.325, 19.806], [10.271, 5.143, 17.98], [9.396, 2.426, 14.702], [5.794, 6.604, 15.605], [8.657, 1.42, 10.455], [8.347, 6.961, 16.018], [7.634, 3.312, 19.513], [1.199, 1.376, 14.19], [7.591, 4.916, 17.615], [0.752, 3.238, 16.398], [0.272, 1.486, 15.668], [5.496, 8.362, 18.168], [10.101, 8.536, 14.398], [4.257, 4.504, 11.9], [0.909, 3.374, 18.569], [3.093, 1.851, 13.203], [5.485, 10.297, 16.328], [3.594, 0.942, 14.941], [3.383, 8.611, 15.758], [3.831, 6.473, 16.343], [6.512, 10.214, 18.161], [3.744, 10.254, 16.242], [7.41, 6.3, 14.4], [10.153, 3.517, 12.324]]}, "structure_after_r2SCAN": {"cell_angstrom": [10.5, 10.5, 29.0], "elements": "O O Si O Si O Si O O O O Si O Si O O Si O O O O O O Si O O O O Si O O O Si Si Si O O Si O O Si O Si O O Si Si O O Si O Si Si O Si Si O O O O O O O O O O O Si O O Si Si O O Hf Hf O O O Hf Hf O O O O Hf Hf O Hf O Hf Hf O O O O O O O Hf Hf O O O O O O O O O Hf Hf O O O Hf Hf O O Hf O Hf O O O O Hf O Hf Hf O Hf Hf O O O O O Hf O Hf O O O O O O O O O O O O Mo O O Sc Sc Sc O O O Sc Sc Mo Sc O", "tags": "00001100111011010101000000110000100001011011001110101111010001100100101011122122111212212221211121221111211112211212122221222111222112221212122111111111111111111111111", "positions_angstrom": [[2.664, 7.051, 7.407], [5.564, 3.476, 7.879], [6.219, 0.589, 6.909], [2.446, 10.055, 8.819], [6.152, 2.292, 13.562], [6.137, 0.772, 12.908], [6.163, 3.412, 6.378], [1.375, 8.033, 5.375], [9.262, 9.84, 12.199], [6.818, 6.853, 10.064], [10.426, 7.447, 11.862], [8.824, 4.387, 7.196], [5.293, 6.202, 12.091], [5.324, 0.013, 11.636], [7.292, 1.156, 8.021], [0.942, 5.364, 10.744], [5.41, 6.345, 5.885], [4.199, 7.042, 9.807], [6.736, 7.254, 5.576], [0.2, 10.124, 10.032], [0.376, 8.959, 7.626], [8.032, 5.595, 7.876], [9.531, 3.603, 8.437], [0.558, 3.048, 8.459], [3.46, 4.846, 8.457], [6.916, 9.828, 6.174], [4.692, 2.956, 13.136], [5.468, 8.864, 11.434], [0.179, 8.973, 6.028], [4.008, 6.889, 5.191], [3.392, 2.081, 8.479], [5.607, 4.732, 5.561], [0.895, 3.838, 11.293], [7.649, 8.38, 6.366], [3.836, 6.4, 8.334], [9.908, 4.815, 6.056], [5.872, 1.86, 5.912], [9.266, 10.376, 10.69], [5.21, 6.528, 7.483], [1.354, 7.777, 9.725], [8.935, 3.409, 13.3], [7.77, 8.082, 7.977], [5.466, 7.305, 10.868], [9.43, 6.746, 9.605], [9.162, 8.438, 5.729], [3.307, 0.58, 7.856], [7.969, 6.82, 8.931], [8.037, 9.699, 9.837], [9.117, 4.847, 14.092], [0.934, 4.253, 5.95], [2.234, 3.567, 12.185], [4.21, 3.451, 8.743], [7.382, 0.695, 9.578], [7.962, 7.582, 12.848], [1.097, 9.225, 9.034], [9.404, 8.308, 12.755], [0.987, 2.714, 5.329], [4.594, 3.559, 10.31], [1.383, 4.032, 7.48], [1.86, 5.415, 5.317], [4.829, 0.07, 7.605], [1.042, 2.901, 9.978], [5.941, 0.733, 10.296], [2.594, 0.757, 6.402], [7.766, 3.491, 6.397], [7.349, 3.268, 12.872], [0.278, 0.039, 5.521], [2.464, 6.873, 5.787], [3.776, 0.428, 11.8], [0.528, 1.597, 7.71], [0.281, 6.815, 10.458], [1.073, 1.298, 6.18], [6.302, 2.535, 15.151], [1.855, 8.399, 19.037], [8.593, 4.785, 19.017], [2.329, 8.326, 22.92], [0.858, 8.328, 21.527], [5.02, 1.48, 17.597], [8.829, 8.337, 21.32], [2.331, 1.324, 22.92], [8.735, 8.45, 19.199], [9.303, -0.068, 15.432], [7.526, 1.266, 17.372], [1.183, 10.077, 23.341], [10.161, 1.24, 17.68], [2.33, 4.822, 22.918], [10.246, 3.075, 21.805], [4.634, 4.464, 17.26], [7.583, 4.827, 22.904], [3.628, 6.574, 23.29], [4.993, 6.576, 21.815], [3.902, 1.293, 19.187], [3.626, 10.075, 23.295], [1.842, 4.699, 18.762], [10.261, 8.577, 17.773], [4.8, 10.032, 19.663], [8.83, 1.326, 21.322], [2.004, 1.491, 18.764], [0.861, 4.824, 21.522], [4.99, 10.076, 21.817], [3.794, 4.877, 19.047], [7.806, 8.653, 17.238], [0.35, 6.775, 16.263], [2.106, 5.11, 15.142], [3.575, 8.33, 21.334], [7.684, 6.672, 18.946], [10.124, 6.586, 19.642], [9.955, 3.09, 19.642], [3.069, 6.63, 17.748], [6.105, 8.327, 21.521], [4.994, 3.075, 21.814], [0.201, 4.897, 15.511], [4.584, 3.108, 19.686], [6.107, 1.324, 21.528], [3.265, 9.933, 17.636], [10.248, 6.576, 21.803], [3.881, 8.235, 19.071], [8.88, 6.579, 23.273], [6.437, 10.074, 23.339], [7.582, 8.327, 22.906], [8.833, 4.828, 21.32], [6.76, 6.789, 17.02], [1.183, 3.076, 23.341], [8.878, 10.079, 23.283], [3.579, 1.323, 21.334], [10.129, 10.15, 19.708], [1.073, -0.298, 18.184], [1.305, -0.055, 16.138], [7.584, 1.325, 22.91], [10.245, 10.079, 21.807], [3.627, 3.071, 23.29], [9.455, 8.366, 15.903], [8.65, 1.358, 19.102], [6.107, 4.827, 21.52], [6.438, 3.079, 23.336], [1.185, 6.573, 23.336], [4.722, 6.513, 19.74], [8.878, 3.078, 23.276], [1.014, 6.662, 18.182], [3.579, 4.822, 21.334], [6.355, 2.961, 17.121], [0.861, 1.327, 21.525], [6.439, 6.578, 23.334], [7.561, 10.092, 19.373], [10.069, 4.74, 17.518], [9.246, 2.271, 14.383], [5.637, 6.259, 15.288], [8.632, 1.391, 10.436], [8.129, 6.906, 15.5], [7.462, 3.092, 19.083], [1.001, 1.109, 13.797], [7.354, 4.802, 17.258], [0.705, 2.897, 15.994], [0.08, 1.166, 15.292], [5.357, 8.102, 17.702], [10.206, 8.351, 14.127], [4.17, 4.446, 11.892], [0.753, 3.038, 18.126], [2.929, 1.657, 12.995], [5.412, 9.85, 15.774], [3.405, 0.632, 14.645], [3.266, 8.189, 15.272], [3.71, 5.984, 15.926], [6.348, 10.143, 17.699], [3.678, 9.806, 15.792], [7.158, 6.193, 13.89], [10.03, 3.471, 12.092]]}, "run_times": ["melt and quench of 2 cells with the learned potential PET-MAD, 64 runs (167 atoms): 2,486 to 5,265 s each on 4 vCPUs (AMD EPYC, Intel Xeon).", "r²SCAN relaxation, 127 runs (167 atoms): 100 to 968 s each on 16 vCPUs (AMD EPYC, Intel Xeon).", "HSE06 single point, 4 runs (167 atoms): 435 to 449 s each on 16 vCPUs (AMD EPYC)."]}